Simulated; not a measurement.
{"formula": "AgAu4Zn2Si", "space_group": "R-3m", "property": "Mössbauer parameters", "of": {"nucleus": "197Au"}, "method": {"name": "r²SCAN", "program": "dft", "known_error": "Those of linear gold(I) were 11 to 38% too small, and those of square-planar gold(III) up to 1.9 mm/s off, most of all where the measured one is near zero."}, "notes": ["Spin–orbit coupling is left out, which can move the gradients at and beside Au. In our tests it moved some heavy elements' by next to nothing, and Bi's in Bi₂Se₃ by over half.", "The line was fitted to shifts from −1.47 to +2.45 mm/s, so one outside that range may be further off."], "structure": {"cell": {"a": 4.378, "c": 24.421}, "sites": [["Ag", "3a", 0, 0, 0], ["Au", "6c", 0, 0, 0.1324], ["Au", "6c", 0, 0, 0.3986], ["Zn", "6c", 0, 0, 0.2861], ["Si", "3b", 0, 0, 0.5]], "relaxed_in": "r²SCAN", "starting_structure": "a calculated one from the Alexandria database"}, "values": {"sites": {"Au1": {"isomer_shift_mm_per_s": null, "quadrupole_splitting_mm_per_s": 0.49, "Vzz_1e21_V_per_m2": 4.63, "asymmetry": 0, "Vzz_axis": "along c"}, "Au2": {"isomer_shift_mm_per_s": null, "quadrupole_splitting_mm_per_s": 0.05, "Vzz_1e21_V_per_m2": 0.48, "asymmetry": 0, "Vzz_axis": "along c (along its bonds to Si and Zn)"}}}, "ground_state": {"method": "r²SCAN", "program": "dft", "energy_above_hull_meV_per_atom": 103, "magnetic_order": "none"}, "notes_on_the_results": {"notes": ["The parameters are for atoms at rest. Velocities are for the γ ray of 77.3 keV. The splitting has the sign of eQVzz, for the ground level's tabulated quadrupole moment Q of +547 mb (Stone, IAEA, INDC(NDS)-0833, 2021). A site's number counts its element's sites in the structure's order.", "At Au1 the isomer shift comes out as +0.74 mm/s.", "At Au2 the isomer shift comes out as +3.55 mm/s.", "By Löwdin's projections in the DFT code, Au1's d orbitals hold 9.70 electrons, and dxy + dx²−y² − (dxz + dyz)/2 − dz² is −0.06, with z along the axis of Vzz; Au2's d orbitals hold 9.72 electrons, and dxy + dx²−y² − (dxz + dyz)/2 − dz² is +0.05, with z along the axis of Vzz. These counts move charge from anions to cations, so they compare only between sites with like neighbours, and to about 0.03 electron. A positive imbalance makes Vzz more positive, but uneven p orbitals, which aren't counted, often outweigh it.", "The isomer shift is against a source in Pt, from the density at the nucleus by a straight line that is fitted to the measured shifts of 12 sites. It misses those by nearly a fifth of their range, so the shift isn't given as a value."]}, "run_times": {"this_property": ["r²SCAN single point with electric field gradients (8 atoms, 3,200 k-points): 86 s on 4 vCPUs (Intel Xeon).", "r²SCAN single point with electric field gradients on a coarser k-mesh as a check (8 atoms, 1,728 k-points): 50 s on 4 vCPUs (Intel Xeon).", "r²SCAN single point (8 atoms, 722 k-points): 47 s on 4 vCPUs (Intel Xeon).", "Together these used 12 vCPU-minutes."]}}